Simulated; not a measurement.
{"formula": "BaGe3", "space_group": "I4/mmm", "property": "phonon-limited electrical resistivity", "method": {"name": "An attempt at harmonic phonons and their coupling to the electrons by linear response in r²SCAN, without spin–orbit coupling", "program": "dft", "known_error": "In our tests, several metals that have been made had an imaginary phonon in PBEsol, and of the 48 that didn't, three had one in r²SCAN."}, "notes": ["The remaining notes are on the crystal's structure and ground state.", "A real form can lie above another if it is made at high pressure or temperature. DFT can also misrank two forms, as r²SCAN puts rutile above anatase, and hcp Co above bcc."], "caution": "The crystal's structure or ground state is in some doubt; see the notes after the results.", "structure": {"cell": {"a": 7.819, "c": 12.891}, "sites": [["Ba", "4d", 0, 0.5, 0.25], ["Ba", "4e", 0, 0, 0.1751], ["Ge", "8i", 0.3416, 0, 0], ["Ge", "16m", 0.181, 0.181, 0.4025]], "relaxed_in": "r²SCAN", "starting_structure": "a calculated one from the Materials Project"}, "values": {"resistivity_300K_microohm_cm": null}, "ground_state": {"method": "r²SCAN", "program": "dft", "energy_above_hull_meV_per_atom": 142, "magnetic_order": "none"}, "notes_on_the_results": {"notes": ["No value is given. In r²SCAN it has an imaginary harmonic phonon, of 7.8i meV at Γ. The crystal may distort, or be held by its atoms' own motion, or the functional may be wrong. In that phonon, Ge has 98% of the atoms' mean square displacement. That displacement is 76% in the plane of a and b and 24% along c. Of the mean square motion between Ge and its nearest neighbours (Ge), nearly all is across the bonds.", "The remaining notes are on the crystal's structure and ground state.", "Another structure of this formula, one from the Materials Project in space group P6_3/mmc, lies 59 meV per atom below the crystal."]}, "run_times": {"this_property": ["r²SCAN single point, 2 runs (16 atoms): 16 s (3×3×3 k-mesh) and 56 s (245 k-points) on 4 vCPUs (Intel Xeon).", "r²SCAN relaxation, 2 runs (16 atoms): 14 s (245 k-points, 6 steps) and 35 s (5×5×5 k-mesh, 8 steps) on 16 vCPUs.", "r²SCAN DFPT electron–phonon coupling with its ground state, Boltzmann resistivity and Eliashberg equations, stopped early after an imaginary phonon (16 atoms, 108 k-points, 4-point q-mesh): 3.5 min on 60 vCPUs (Intel Xeon).", "Together these used 3.8 vCPU-hours."]}}